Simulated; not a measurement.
{"formula": "InSBr", "space_group": "P3m1", "property": "orbital make-up of the electronic states", "method": {"name": "r²SCAN+rVV10, with Löwdin's projections of the states", "program": "our DFT code", "known_error": "In our tests on 61 crystals, our DFT code and VASP agreed within 0.05 eV on a centre and 1 point on a share nine times in ten, but another choice of orbitals often changes a share by 10 to 60% of itself, and typically moves a centre by 0.1 eV, or by 0.3 for an early metal's d and 0.7 for a metal's p."}, "notes": ["Our DFT code projects the states on free atoms' orbitals, made orthogonal by Löwdin's method, and our own script averages over energy, so counts and shares are approximate.", "A shell's centre is the mean energy of the middle 80% of its filled states, over all its element's atoms, and its marks are the means around their 10% and 90% points. Its count includes its share of the bonds, so a formally empty shell has one too.", "Energies are from the valence-band top, and states are counted down to −17 eV. A shell may have gaps between its marks, so its centre is a mean and needn't be a level. Weight in a distant band can pull a mark far out, and the centre too.", "The shares of the highest filled and the lowest empty state are means over any states that are degenerate with them. Those within 0.3 eV can differ, since a flatter band nearby can outweigh that state.", "The rest of the states lies in shells that aren't named, such as most elements' outer s, or in no orbital, as between the atoms.", "These states are calculated without spin–orbit coupling, which would split Br 4p and In 5p.", "The remaining notes are on the crystal's structure and ground state.", "The gap in r²SCAN+rVV10 is typically 20 to 30% too narrow, by our tests."], "structure": {"cell": {"a": 3.834, "c": 6.15}, "sites": [["In", "1a", 0, 0, 0], ["S", "1b", "1/3", "2/3", 0.1959], ["Br", "1c", "2/3", "1/3", 0.7019]], "relaxed_in": "r²SCAN+rVV10", "starting_structure": "a calculated one from the Alexandria database"}, "values": {"filled_shells": {"In 5s": {"electrons_per_atom": 0.9, "centre_eV": -5.37, "lower_mark_eV": -12.1, "upper_mark_eV": -3.4}, "In 5p": {"electrons_per_atom": 1.5, "centre_eV": null, "lower_mark_eV": null, "upper_mark_eV": -1.2}, "S 3p": {"electrons_per_atom": 4.6, "centre_eV": -1.49, "lower_mark_eV": -4.4, "upper_mark_eV": -0.3}, "Br 4p": {"electrons_per_atom": 5.3, "centre_eV": -1.95, "lower_mark_eV": -4.0, "upper_mark_eV": -0.5}}, "shares_within_0.3_eV_of_the_valence_band_top_percent": {"S 3p": 67, "Br 4p": 28, "In 5p": 2, "the rest": 2}, "shares_within_0.3_eV_of_the_conduction_band_bottom_percent": {"In 5s": 47, "S 3p": 22, "Br 4p": 16, "In 5p": 6, "the rest": 9}, "shares_of_the_highest_filled_state_percent": {"S 3p": 60, "Br 4p": 38, "the rest": 2}, "shares_of_the_lowest_empty_state_percent": {"In 5s": 55, "S 3p": 20, "Br 4p": 9, "the rest": 17}}, "ground_state": {"method": "r²SCAN+rVV10", "program": "our DFT code", "energy_above_hull_meV_per_atom": 0, "magnetic_order": "none"}, "notes_on_the_results": {"notes": ["Part of In 5p lies far down, among the s bands, which pull its lower mark down to −13.9 eV, and can pull its centre too, which comes out at −5.54 eV, so neither is given as a value."]}, "run_times": {"this_property": ["Our DFT code, r²SCAN+rVV10 single point with density of states (3 atoms, 256 k-points, 2,601-point k-mesh for the density of states): 19 s on 4 vCPUs (Intel Xeon)."]}}